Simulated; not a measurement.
{"formula": "Bi3Mn4O12(NO3)", "space_group": "P312", "property": "magnetic ground state among collinear orders", "method": {"name": "r²SCAN+U+rVV10 (U = 1.7 eV on Mn)", "program": "dft", "known_error": "On oxides and halides with a U in our tests, it told rightly whether a magnet has a net moment or is an antiferromagnet in 158 of 184, missed measured ordered moments by 0.3 μB on average, and gave an order to 10 of 11 that really have none."}, "notes": ["The moments are spins alone, and a site's is that within a sphere whose radius is about 0.4 of its atom's shortest bond.", "A label such as Mn1 counts that element's sites, in the structure's order.", "The values with spin–orbit coupling rest on a further run, with no atom moved and the spins started along c. All the others leave it out.", "In our tests on oxides, the gap in r²SCAN with a U missed measured ones by 0.5 eV on average, and was about as often too wide as too narrow.", "With spin–orbit coupling a gap in r²SCAN+U+rVV10 is usually too narrow, so it needn't be nearer the real one than the gap without."], "caution": "Some of these results are doubtful; see the notes after them.", "structure": {"cell": {"a": 4.961, "c": 13.038}, "sites": [["Bi", "1a", 0, 0, 0], ["Bi", "2g", 0, 0, 0.3565], ["Mn", "2h", "1/3", "2/3", 0.1862], ["Mn", "2i", "2/3", "1/3", 0.1866], ["N", "1d", "1/3", "2/3", 0.5], ["O", "3k", 0.4793, 0.5207, 0.5], ["O", "6l", 0.0008, 0.3634, 0.7297], ["O", "6l", 0.3762, 0.0003, 0.1093]], "relaxed_in": "r²SCAN+U+rVV10 (U = 1.7 eV on Mn)", "starting_structure": "a calculated one from the Materials Project"}, "values": {"magnetic_order": "antiferromagnetic", "kind_of_order_is_decided_in_this_method": true, "net_moment_μB_per_formula_unit": 0.0, "site_moments_μB": {"Mn1": [2.54, -2.54], "Mn2": [2.55, -2.55]}, "with_spin_orbit": {"sizes_of_spin_moments_μB": {"Mn": 2.54}}, "without_it_on_the_same_k_points": {"sizes_of_spin_moments_μB": {"Mn": 2.55}}, "list_of_orders": [{"order": "the ground state's order (spins opposed in 1/3 of the Mn1–Mn2 pairs at 2.86 Å, all of the Mn1–Mn1 pairs at 4.86 Å and all of the Mn2–Mn2 pairs at 8.17 Å)", "energy_meV_per_magnetic_atom": -5.1}, {"order": "spins opposed in 1/3 of the Mn1–Mn2 pairs at 2.86 Å, all of the Mn1–Mn1 pairs at 4.86 Å and none of the Mn2–Mn2 pairs at 8.17 Å", "energy_meV_per_magnetic_atom": -5.1}, {"order": "spins opposed in 2/3 of the Mn1–Mn2 pairs at 2.86 Å, all of the Mn1–Mn1 pairs at 4.86 Å and none of the Mn2–Mn2 pairs at 8.17 Å", "energy_meV_per_magnetic_atom": -3.1}, {"order": "spins opposed in all of the Mn1–Mn2 pairs at 2.86 Å, all of the Mn1–Mn1 pairs at 4.86 Å and none of the Mn2–Mn2 pairs at 8.17 Å", "energy_meV_per_magnetic_atom": -2.4}, {"order": "parallel spins", "energy_meV_per_magnetic_atom": 0}]}, "ground_state": {"method": "r²SCAN+U+rVV10", "program": "dft", "energy_above_hull_meV_per_atom": 0}, "notes_on_the_results": {"notes": ["By their coarse meshes of k-points, the list's energies can be several meV off.", "The crystal's relaxation began in space group P3 with 23 atoms in the primitive cell, and ended within 0.03 Å of the higher symmetry of space group P312.", "Spins are opposed in 1/3 of the Mn1–Mn2 pairs at 2.86 Å. The spins form (012) layers 1.1 to 1.5 Å apart, three up and three down.", "This is the lowest state found from 19 collinear starts. The list's distances and energies, per Mn, are from rougher runs with fewer k-points, on the structure relaxed from parallel spins. With the two compared states relaxed and with the full k-points, this state lies 5.6 meV per Mn below parallel spins. The list leaves out further states, from −3.1 up.", "The ground state's band edges weren't searched for again with spin–orbit coupling, so its gap with that may be too wide."]}}